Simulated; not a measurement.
{"formula": "CsKZnCl4", "space_group": "P2_1/m", "property": "Bader charges", "method": {"name": "r²SCAN+rVV10, with Bader's analysis of the density", "program": "our DFT code", "known_error": "In our tests on over 100 crystals, our DFT code's and VASP's mean charges of an element differed by 0.01 e in the median, and by about 0.3 e at most, in perchlorates, where our DFT code's match a calculation with all the electrons."}, "notes": ["A Bader charge is not an oxidation state: in a salt it's usually smaller, and in an alloy it also counts how the atoms share the space.", "Our own script averages the atoms' charges, and gives any maximum of the density on a bond between two like atoms of a non-metal or metalloid to those atoms.", "The remaining notes are on the crystal's structure and ground state.", "The gap of a halide in r²SCAN+rVV10 is typically 25 to 35% too narrow, by our tests."], "caution": "The crystal's structure or ground state is in some doubt; see the notes after the results.", "values": {"mean_charges_e": {"Cs": 0.88, "K": 0.87, "Zn": 1.14, "Cl": -0.72}, "mean_basin_volumes_Å3": {"Cs": 37.9, "K": 21.1, "Zn": 12.0, "Cl": 33.5}}, "structure": {"cell": {"a": 6.341, "b": 7.104, "c": 9.887, "beta": 113}, "sites": [["Cs", "2e", 0.1586, 0.25, 0.4036], ["K", "2e", 0.3074, 0.25, 0.9721], ["Zn", "2e", 0.6675, 0.25, 0.786], ["Cl", "2e", 0.8619, 0.25, 0.0344], ["Cl", "2e", 0.8929, 0.25, 0.66], ["Cl", "4f", 0.5566, 0.4915, 0.2645]], "relaxed_in": "r²SCAN+rVV10", "starting_structure": "a calculated one from the Alexandria database"}, "ground_state": {"method": "r²SCAN+rVV10", "program": "our DFT code", "energy_above_hull_meV_per_atom": 0, "magnetic_order": "none"}, "notes_on_the_results": {"notes": ["The remaining notes are on the crystal's structure and ground state.", "The crystal's relaxation moved far from the starting structure."]}, "run_times": {"this_property": ["Our DFT code, r²SCAN+rVV10 single point with Bader charges (14 atoms, 90 k-points): 6 s on 16 vCPUs (AMD EPYC)."]}}